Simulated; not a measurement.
{"formula": "Ga5As3Se3", "space_group": "Pmm2", "property": "point defect", "of": {"defect": "Se vacancy", "site": ["Se", "1b", 0, 0.5, 0.7553]}, "method": {"name": "r²SCAN+rVV10 supercell at one k-point, searched from several starting structures in PBEsol, corrected for its size, and set against HSE06's band edges", "program": "VASP 6.6.1, with our DFT code for the band edges and the permittivity, and pydefect 0.10.1 for the correction", "known_error": "Seven anion vacancies' levels were 0.6 eV from measured ones on average; formation energies were 0.5 eV off for Schottky and Frenkel pairs, nearly all in halides, and a like calculation of neutral oxygen vacancies was 0.8 eV off."}, "notes": ["Charges from +2 to −2 were calculated, in a supercell of 55 atoms whose images lie 9.7 Å apart. There, at one mean-value k-point, away from Γ, VASP relaxed 14 defect structures with PBEsol, and then, with r²SCAN+rVV10, the best at each charge that the defect held. A relaxation stops, often at its first step in the second functional, once it is predicted to gain under 4 meV more in the first or 8 meV in the second, and that gain is counted. One that runs out of steps may have up to 50 meV left. The size correction (after Kumagai and Oba) uses a static permittivity of 11.1 to 12.8 by axis. Of two sites it is on the one that is lowest at a charge of +2, by 0.70 eV in PBEsol. Its other charges were started only there, and on another site its levels may differ."], "caution": "The crystal's structure or ground state is in some doubt; see the notes after the results.", "structure": {"cell": {"a": 3.932, "b": 11.768, "c": 5.62}, "sites": [["Ga", "1a", 0, 0, 0], ["Ga", "2g", 0, 0.3419, 0.0079], ["Ga", "2h", 0.5, 0.1695, 0.5033], ["As", "1c", 0.5, 0, 0.2541], ["As", "2g", 0, 0.1718, 0.7573], ["Se", "1b", 0, 0.5, 0.7553], ["Se", "2h", 0.5, 0.3454, 0.2768]], "relaxed_in": "r²SCAN+rVV10", "starting_structure": "a calculated one, made by putting other elements into a structure from the Materials Project or the Crystallography Open Database and relaxing it with the learned potential PET-OMat"}, "values": {"host_band_gap_eV": 1.47, "stable_charges": [0, -1], "transition_levels": [{"charges": "0/-1", "above_valence_band_eV": 1.12, "below_conduction_band_eV": 0.35}], "formation_energy_with_fermi_level_at_valence_band_top_eV": {"+2": 1.31, "+1": 1.53, "0": 1.12, "-1": 2.24, "-2": 3.76}, "formation_energy_with_fermi_level_in_mid_gap_eV": 1.12, "growth_for_these_energies": {"favours_the_defect": "most", "chemical_potentials_from_elements_at_0_K_eV": {"Se": -0.77}, "in_equilibrium_with": ["the phases into which the crystal would decompose, in its place", "solid Ga₂Se₃ from the Materials Project", "solid GaSe from the Materials Project"]}, "opposite_growth": {"chemical_potentials_from_elements_at_0_K_eV": {"Se": -0.57}, "in_equilibrium_with": ["the phases into which the crystal would decompose, in its place", "elemental As", "solid GaAs from the Materials Project", "solid Ga₂Se₃ from the Materials Project"], "adds_to_formation_energy_eV": 0.2}, "unpaired_electrons": {"0": 0, "-1": 1}, "capture_of_a_carrier": {"charge_before": -1, "captures": "hole", "zero_phonon_line_eV": 1.12, "relaxation_energy_eV": 0.18, "mean_phonon_energy_meV": 23, "huang_rhys_factor": 7.9, "classical_barrier_to_nonradiative_capture_eV": 1.19, "emission_peak_if_radiative_eV": 0.94, "emission_width_at_300_K_eV": 0.24}}, "ground_state": {"method": "r²SCAN+rVV10", "program": "our DFT code", "energy_above_hull_meV_per_atom": 7, "magnetic_order": "none"}, "notes_on_the_results": {"notes": ["Aligned by the mean electrostatic potential, HSE06's valence-band top lies 0.28 eV below r²SCAN+rVV10's, and its conduction-band bottom 0.26 eV above r²SCAN+rVV10's, whose gap is 0.93 eV with the supercell's settings. Unless it is said below, a deep level stays put while those edges move, so its depth changes by that edge's shift.", "No positive state was found to be stable in the gap (though the crossing (+2/0) lies only 0.09 eV inside the valence band).", "At a charge of 0, its 2 nearest Ga (at first 2.34 Å away) move about 0.35 Å inwards. At a charge of −1, with one unpaired electron and 49% of the atoms' spin on two Ga, its 2 nearest Ga (at first 2.34 Å away) move about 0.45 Å inwards.", "At a charge of +2 it or the atoms near it can rearrange, but the best such structure that was found misses being stable by 0.19 eV where it comes nearest: its 2 nearest Ga (at first 2.34 Å away) move about 0.6 Å outwards.", "These energies put the crystal 7 meV per atom above its competing phases of other formulas, which is within the functional's error, so it is taken as level with them, which narrows the chemical potentials' range or fixes them.", "At a charge of −1 the defect can capture a hole from the valence-band top, which frees 1.12 eV. The atoms then move, by 2.1 amu^½ Å in mass-weighted distance, and give 0.18 eV to phonons, so the emission peaks at 0.94 eV. Of that relaxation, 0.04 eV is the correction for the cell's size, mostly for the ions' polarisation beyond it. The motion and its forces are only those within the cell. By the forces that set off that motion, the phonons' mean energy is 23 meV, and so the Huang–Rhys factor is 7.9. That makes the band 0.15 eV wide at half its height in the cold, and 0.24 eV at 300 K. The two states' parabolas cross 1.2 eV up, which is the classical barrier to capture without light. Any error in HSE06's gap passes into these energies. Stiff modes rule the phonons' mean energy, so the Huang–Rhys factor is a lower bound. In our tests in GaN, this method's emission peaks were 0.15 to 0.9 eV too low.", "The remaining notes are on the crystal's structure and ground state.", "At its size, the gap in r²SCAN+rVV10 is typically 20 to 40% too narrow, by our tests, and can be under half the real one."]}, "run_times": {"this_property": ["Our DFT code, r²SCAN single point, 2 runs (11 atoms): 19 s (32 k-points) and 36 s (140 k-points) on 4 vCPUs (AMD EPYC).", "Our DFT code, r²SCAN single point with band energies (11 atoms, 100 k-points, bands at 118 k-points): 21 s on 16 vCPUs (AMD EPYC).", "Our DFT code, r²SCAN single point with band energies (11 atoms, 100 k-points, bands at 26 k-points): 25 s on 4 vCPUs (AMD EPYC).", "Our DFT code, HSE06 single point with band energies (11 atoms, 64 k-points, bands at 1 k-point): 3.2 min on 16 vCPUs (Intel Xeon).", "Our DFT code, r²SCAN single point with band energies (11 atoms, 72 k-points, bands at 4 k-points): 24 s on 4 vCPUs (Intel Xeon).", "Our DFT code, r²SCAN DFPT Γ-point phonons, permittivity and Born charges with their ground state (11 atoms, 100 k-points, further k-points of its own for the field's response): 3.0 min on 16 vCPUs (Intel Xeon).", "pydefect, finite-size charge corrections, 16 runs: 2 to 3 s each on 4 vCPUs, summing to 33 s.", "Its runs, timed or not, include those on the perfect crystal, and any on an element, but not those behind its hull of competing phases."]}}